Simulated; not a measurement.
{"formula": "NaTlUBr6", "space_group": "P-31c", "property": "refractive index and optical absorption", "method": {"name": "r²SCAN+U by independent particles, moved to HSE06's gap, without excitons, local fields, phonons or spin–orbit coupling", "program": "dft", "known_error": "We have no test on magnets, and in our tests on 54 other crystals with direct gaps over 1.2 eV, it missed the refractive index measured below the gap by 3% on average."}, "notes": ["In a magnet one shift for all transitions is crude, and those within an ion's own shell, which colour many such crystals, are missing. With Tl and uranium, spin–orbit coupling could lower the edge by anything from almost nothing to about 1.2 eV, and no value from this spectrum is corrected for that. If p, d or f levels of Tl and uranium form a band edge, spin–orbit coupling mixes them, which can brighten a weak or forbidden transition, though not one that parity forbids. r²SCAN+U misplaces the f levels of uranium, so the transitions from or to them are unreliable.", "Spin–orbit coupling, which is left out, splits a partly filled f shell, and may change the gap and this spectrum markedly.", "The onsets share the error of HSE06's gap. We have no test on such magnets, and in our tests on four magnetic dioxides of actinides HSE06 missed the measured gap by 0.3 eV on average.", "The remaining notes are on the crystal's structure and ground state.", "The ground state's moments on uranium are the spins alone, without the orbital moments that spin–orbit coupling brings. The real moments on uranium, and their order, may be quite different, or they may vanish.", "In our tests on UO₂, CeO₂ and CeF₃, the gap in r²SCAN+U was about 1 to 3 eV too narrow (against the measured gaps in Chen and Kaltsoyannis, J. Phys. Chem. C 126, 11426, 2022; Lukens et al., Chemical Science, 2023; and Itoh et al., Journal of Luminescence, 2009).", "With spin–orbit coupling a gap in r²SCAN+U is usually too narrow, so it needn't be nearer the real one than the gap without.", "r²SCAN+U can choose the wrong magnetic order, or give one to a crystal that really has none."], "caution": "The crystal's structure or ground state is in some doubt; see the notes after the results.", "values": {"refractive_index_at_long_wavelengths": 1.82, "electronic_permittivity": 3.32, "refractive_index_at_589_nm": 1.87, "refractive_index_at_589_nm_by_polarisation": {"across c": 1.87, "along c": 1.88}, "birefringence_at_long_wavelengths": 0.0, "birefringence_at_589_nm": 0.0, "abbe_number": 19, "onset_of_direct_absorption_at_1_per_μm_eV": 2.96, "onset_above_band_gap_eV": 0.15, "onset_of_direct_absorption_at_10_per_μm_eV": 4.54, "direct_absorption_at_589_nm_per_μm": 0, "efficiency_of_an_ideal_solar_cell_0.5_μm_thick_by_direct_absorption_percent": 3.0}, "structure": {"cell": {"a": 7.456, "c": 14.088}, "sites": [["Na", "2c", "1/3", "2/3", 0.25], ["Tl", "2b", 0, 0, 0], ["U", "2d", "2/3", "1/3", 0.25], ["Br", "12i", 0.0175, 0.3748, 0.634]], "relaxed_in": "r²SCAN+U (U = 1 eV on uranium)", "starting_structure": "a calculated one from the Alexandria database"}, "ground_state": {"method": "r²SCAN+U", "program": "dft", "energy_above_hull_meV_per_atom": 13, "magnetic_order": "ferromagnetic", "kind_of_order_is_decided_in_this_method": false}, "notes_on_the_results": {"notes": ["Every transition is moved up by 1.22 eV, which makes the least direct gap 2.90 eV, as in HSE06. The band gap in HSE06 is 2.82 eV, and without phonons nothing is absorbed between the two.", "The transition across r²SCAN+U's least direct gap, at Γ, is weak: its Kane energy 2|p|²/m is 0.05 eV, as a mean over polarisations (0.07 across c and 0.00 along c). That is summed over the 4 transitions within about 0.03 eV of the lowest. The first transition at that point whose mean Kane energy is 1 eV or more lies 2.37 eV higher.", "The polarisations' onsets lie close together: their spread, from where one reaches 1 per μm to where all do, is 0.04 eV.", "Up to 10 eV, the mean ε₂, smoothed by 0.1 eV, has peaks of 0.50 at 3.7 eV, 2.2 at 5.4 eV and 5.3 at 7.0 eV.", "Sunlight (AM1.5G) offers 3.0 mA/cm² above the band gap of 2.82 eV, of which a film 500 nm thick on a mirror, with no reflection at its front, absorbs 1.3 by direct transitions. With only the radiative loss of a perfect absorber with that gap, a film's efficiency would be 3.0%.", "The remaining notes are on the crystal's structure and ground state.", "The magnetic order is undecided, since the lowest states are too close to rank with confidence. The spins lie 7.5 Å or more apart and hardly couple, so they would be paramagnetic at all but the lowest temperatures.", "The gap depends on the order: in r²SCAN+U and on the same k-points, another state, with opposed spins and no net moment, has a gap that is 0.09 eV wider."]}, "run_times": {"this_property": ["HSE06 single point with band energies (18 atoms, 12 k-points, bands at 2 k-points, spin-polarised): 13 min on 16 vCPUs (Intel Xeon).", "HSE06 single point with band energies (18 atoms, 12 k-points, bands at 2 k-points, spin-polarised): 1.9 min on 32 vCPUs (AMD EPYC).", "PBEsol+U single point, 2 runs (18 atoms, 4 k-points, spin-polarised): 14 to 17 s each on 4 vCPUs (Intel Xeon).", "PBEsol+U search for the lowest filling of the orbitals (18 atoms, 4 k-points, spin-polarised, light settings): 48 s on 4 vCPUs (Intel Xeon).", "r²SCAN+U single point with independent-particle optics, 2 runs (18 atoms, 75 k-points, spin-polarised): 60 s (1 k-point for the optics, 62 empty bands) and 11 min (138 empty bands, k·p interpolation between the k-points) on 16 vCPUs.", "Together these used 7.8 vCPU-hours."]}}